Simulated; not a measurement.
{"formula": "NaGdFeH6", "space_group": "F-43m", "property": "band gap and magnetic moments under pressure", "method": {"name": "r²SCAN, from cells of slightly less and more volume with the shape and atoms relaxed, at 0 K", "program": "dft", "known_error": "In our tests of r²SCAN on nine mostly stiff crystals without moments, the gap's dE/d ln V was on average 1.0 eV from the measured one and its dE/dP 7 meV per GPa, though a soft crystal's error per GPa can be many times that, and those tests say nothing of a magnet's slopes."}, "notes": ["The remaining notes are on the crystal's structure and ground state.", "The gap in r²SCAN is typically 20 to 30% too narrow, by our tests.", "r²SCAN can choose the wrong magnetic order, or give one to a crystal that really has none."], "caution": "Some of these results are doubtful; see the notes after them.", "structure": {"cell": {"a": 6.843}, "sites": [["Na", "4a", 0, 0, 0], ["Gd", "4b", 0.5, 0.5, 0.5], ["Fe", "4c", 0.25, 0.25, 0.25], ["H", "24g", 0.0184, 0.25, 0.25]], "relaxed_in": "r²SCAN", "starting_structure": "a calculated one, made by putting other elements into a structure from the Materials Project or the Crystallography Open Database and relaxing it with the learned potential PET-OMat"}, "values": {"gap_slope_with_pressure_meV_per_GPa": 12.6, "gap_slope_with_log_volume_eV": -0.92, "least_direct_gap_slope_with_log_volume_eV": -1.18, "log_moment_slope_with_log_volume": 0.04, "hydrostatic_bulk_modulus_GPa": 72.8}, "ground_state": {"method": "r²SCAN", "program": "dft", "energy_above_hull_meV_per_atom": 0, "band_gap_eV": 2.01, "magnetic_order": "ferromagnetic"}, "notes_on_the_results": {"notes": ["With 2% less and more volume (steps of 0.02 in ln V), and the shape and atoms relaxed, in the same magnetic order, the pressure changes by +1.50 and −1.41 GPa, which is a bulk modulus of 72.8 GPa.", "The r²SCAN gap changes by +17 meV when squeezed and by −19 meV when stretched, so dE/d ln V is −0.92 eV and dE/dP is 12.6 meV per GPa.", "The least direct gap changes by +23 meV when squeezed and by −24 meV when stretched, so its dE/d ln V is −1.18 eV and its dE/dP is 16.2 meV per GPa.", "The integral of the spin density's size, which is 0.81 μB per atom, changes by −0.08% when squeezed and by +0.08% when stretched, so d ln m/d ln V is 0.04. The net moment doesn't change.", "A slope of under 1 eV in the volume is within the method's error, so even its sign is unsure."]}, "run_times": {"this_property": ["r²SCAN relaxation in a fixed cell, 3 runs (9 atoms, 8×8×8 k-mesh, spin-polarised): from 14 s (1 step) to 22 s (3 steps) on 4 vCPUs (Intel Xeon), summing to 57 s.", "r²SCAN single point with band energies, 3 runs (9 atoms, 8×8×8 k-mesh, bands at 20 k-points, spin-polarised): 17 s each on 4 vCPUs (Intel Xeon), summing to 51 s.", "Together these used 7.2 vCPU-minutes."]}}